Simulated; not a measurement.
{"material": "amorphous Sn₇₉In₂₁ oxide", "nominal_atomic_percent": {"In": 7.25, "O": 65.46, "Sn": 27.29}, "how_its_cells_were_made": "The learned potential PET-MAD-S 1.6 cooled 6 melts of about 100 atoms (starting temperature 3300 to 3800 K) at 75 to 230 K/ps, with its pressure corrected to DFT's, to 45% of their starting temperature, and then to 300 K in a few ps. VASP, in r²SCAN+rVV10 without spin, then relaxed each glass's atoms and volume at 0 K. Springs kept the hot anions from pairing. So fast a quench leaves more disorder than a real glass has, and the composition may really crystallise or unmix.", "cell": "Number 3 of 6. One cell's values scatter about the glass's.", "atoms_in_the_cell": {"In": 8, "O": 66, "Sn": 27}, "structure": {"method": "A learned potential's quench, last relaxed in r²SCAN+rVV10 by our DFT code.", "cubic_cell_side_angstrom": 10.825, "positions_angstrom": {"In": [[0.02, 4.03, 9.47], [8.84, 4.88, 6.93], [3.54, 3.83, 3.55], [1.67, 5.99, 1.28], [2.62, 0.77, 3.44], [8.98, 5.8, 1.11], [2.13, 5.94, 6.15], [9.53, 0.45, 9.57]], "O": [[9.32, 5.82, 5.16], [5.54, 8.63, 6.42], [3.5, 9.09, 0.3], [1.5, 0.92, 7.39], [10.52, 9.48, 10.11], [10.19, 9.53, 4.81], [0.68, 7.09, 4.88], [6.33, 6.17, 6.5], [10.0, 3.29, 7.63], [8.22, 8.23, 9.54], [3.53, 5.73, 7.7], [6.55, 2.15, 0.49], [6.04, 9.43, 9.39], [0.57, 4.27, 0.68], [1.96, 9.97, 5.32], [8.99, 6.82, 7.6], [5.08, 0.03, 4.61], [9.04, 3.21, 10.76], [9.02, 4.31, 2.89], [5.23, 4.0, 9.84], [10.23, 1.51, 2.12], [3.26, 7.68, 5.32], [2.99, 2.08, 5.29], [4.24, 0.16, 7.31], [8.01, 3.36, 5.71], [8.36, 0.05, 0.46], [2.16, 10.51, 9.52], [8.0, 8.95, 6.72], [9.53, 0.14, 7.56], [5.55, 8.29, 3.78], [8.21, 8.03, 4.32], [7.45, 2.13, 2.97], [10.54, 6.52, 2.27], [9.87, 5.89, 10.01], [4.57, 4.28, 1.65], [10.48, 1.52, 5.56], [5.67, 6.58, 9.1], [0.48, 9.1, 2.37], [7.71, 10.42, 3.46], [6.34, 5.55, 3.57], [1.82, 3.39, 8.19], [3.89, 5.18, 5.1], [5.81, 7.54, 0.93], [1.88, 2.6, 2.99], [3.41, 8.57, 8.23], [5.46, 2.82, 4.33], [0.83, 4.4, 5.55], [3.2, 9.7, 3.14], [0.33, 1.79, 10.03], [7.33, 4.54, 8.28], [0.05, 8.65, 7.26], [4.29, 1.26, 9.74], [5.05, 3.04, 7.35], [8.51, 8.14, 1.43], [2.61, 2.8, 0.03], [1.78, 5.11, 3.18], [5.83, 10.12, 1.5], [1.29, 7.58, 10.52], [2.96, 7.3, 2.44], [1.79, 0.44, 1.37], [7.89, 1.75, 8.72], [3.37, 5.97, 10.72], [1.03, 6.36, 8.14], [6.99, 0.77, 6.03], [4.33, 1.52, 2.22], [7.21, 5.02, 0.43]], "Sn": [[3.66, 9.37, 6.34], [1.41, 9.57, 0.4], [9.3, 9.1, 2.98], [2.71, 6.9, 9.12], [8.52, 1.91, 1.34], [5.01, 1.66, 6.0], [8.61, 1.75, 6.8], [5.25, 6.63, 4.85], [7.26, 3.89, 3.95], [6.88, 9.58, 5.15], [4.49, 8.61, 2.03], [0.98, 2.33, 1.22], [1.18, 2.64, 6.37], [2.24, 1.66, 9.18], [4.54, 2.58, 0.48], [9.57, 7.78, 5.85], [10.7, 5.22, 3.83], [7.2, 9.12, 0.26], [7.27, 3.35, 9.82], [10.28, 7.65, 9.08], [0.25, 10.49, 6.38], [5.35, 5.7, 0.28], [5.35, 4.91, 7.83], [1.83, 8.36, 3.81], [6.87, 7.86, 8.03], [4.17, 10.1, 9.44], [6.0, 0.76, 2.94]]}}, "density": {"method": "The volume that VASP's r²SCAN+rVV10 gave after the learned potential's quench.", "known_error": "It was 4% from the measured density (root mean square) in 45 oxide glasses and dense films.", "g_per_cm3": 6.78}, "thermal_conductivity": {"method": "Calculated by the harmonic theory of Allen and Feldman, in r²SCAN+rVV10 without spin, by our plane-wave PAW DFT code. That relaxed the cell's atoms again at its volume, to 0.003 eV/Å, and found its force constants by perturbation theory, at 500 eV and Γ. They were interpolated to 4×4×4 wavevectors, with the long-ranged forces of the Born charges. A mode's diffusivity sums its couplings to the others by the heat flux, and we gave that sum's delta function a Gaussian's standard deviation of 1.1 meV, which is four spacings of the lower half of the modes. The modes have Bose–Einstein statistics, and the structure is frozen at every temperature. Anharmonicity, the long free paths of sound waves, any electrons' heat and a film's interfaces are left out.", "known_error": "It usually reads low, and it failed its check on films. For about 55 bulk oxide glasses at room temperature, it gave a median 0.8 of the measured value, and 0.65 to 1.1 for eight in ten. About a quarter of those were measured as diffusivities, which we multiplied by our own heat capacities. For 19 oxide and nitride films the median was 0.8 too, but that range was 0.5 to 1.6, and it predicted the changes between one laboratory's films no better than assuming none. In–Zn and In–Ga–Zn oxides read 0.45 to 0.75, and no oxide of Hf or Zr could be checked. Other temperatures are nearly unchecked, and the cold values can be much lower still, as Si₃N₄'s was at 100 K.", "at_300_k_w_per_m_k": 0.833, "along_x_y_and_z_at_300_k_w_per_m_k": [0.848, 0.862, 0.789], "by_temperature_w_per_m_k": {"100 K": 0.445, "150 K": 0.596, "200 K": 0.704, "250 K": 0.78, "300 K": 0.833, "400 K": 0.898, "500 K": 0.934, "600 K": 0.955}}, "dielectric_response": {"method": "Perturbation theory in r²SCAN+rVV10 by our DFT code, on a shifted 2×2×2 mesh, with the ions' part from the harmonic modes at Γ. One soft mode can dominate that part in a cell.", "known_error": "These weren't themselves checked against measurements. In 356 oxide cells both constants were a median 2% above those of a method in VASP, whose static constant erred by about 25% against measured oxides. That one was 1.6 to 1.8 times too high for five of nine films with much La or Zr, and only 0.4 to 0.6 of the four highest measured constants, those of Nb₂O₅, SrTa₂O₆, LaLuO₃ and a bismuth borate.", "electronic_dielectric_constant": 4.48, "static_dielectric_constant": 16.6, "mean_born_charges_e": {"In": 3.41, "O": -2.11, "Sn": 4.15}}, "notes_on_the_results": {"remarks": ["2 of the 6 melts showed Bragg peaks at first, and ended amorphous only when cooled again, faster."]}, "run_times": ["r²SCAN+rVV10 relaxation, perturbation theory with a field and Allen–Feldman sums in our DFT code (101 atoms): 684 s on 16 vCPUs (AMD EPYC)."]}